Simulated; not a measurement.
{"formula": "Ti2V5W5", "space_group": "P3m1", "property": "orbital make-up of the electronic states", "method": {"name": "r²SCAN, with Löwdin's projections of the states", "program": "our DFT code", "known_error": "In our tests on 61 crystals, our DFT code and VASP agreed within 0.05 eV on a centre and 1 point on a share nine times in ten, but another choice of orbitals often changes a share by 10 to 60% of itself, and typically moves a centre by 0.1 eV, or by 0.3 for an early metal's d and 0.7 for a metal's p."}, "notes": ["Our DFT code projects the states on free atoms' orbitals, made orthogonal by Löwdin's method, and our own script averages over energy, so counts and shares are approximate.", "A shell's centre is the mean energy of the middle 80% of its filled states, over all its element's atoms, and its marks are the means around their 10% and 90% points. Its count includes its share of the bonds, so a formally empty shell has one too.", "Energies are from the Fermi level, and states are counted down to −17 eV. A shell may have gaps between its marks, so its centre is a mean and needn't be a level. Weight in a distant band can pull a mark far out, and the centre too.", "Densities of states are of both spins, and are converged to about 5%, except beside narrow peaks and in dips. Those at the Fermi level are averaged over about 0.1 eV, so beside a steep edge they take in its tail.", "The rest of the states lies in shells that aren't named, such as most elements' outer s, or in no orbital, as between the atoms. Most metals' empty p shells aren't projected on, so their neighbours' counts and shares take in part of that weight.", "These states are calculated without spin–orbit coupling, which would split W 5d.", "The remaining notes are on the crystal's structure and ground state.", "r²SCAN can give a metal moments that are too large, or that the real one lacks, and can choose the wrong order."], "values": {"filled_shells": {"Ti 3d": {"electrons_per_atom": 2.9, "centre_eV": -1.65, "lower_mark_eV": -3.7, "upper_mark_eV": -0.3}, "V 3d": {"electrons_per_atom": 3.9, "centre_eV": -1.47, "lower_mark_eV": -3.5, "upper_mark_eV": -0.3}, "W 5d": {"electrons_per_atom": 5.1, "centre_eV": -2.21, "lower_mark_eV": -3.9, "upper_mark_eV": -0.7}}, "states_at_the_fermi_level_per_eV_per_atom": 0.82, "mean_states_per_eV_per_atom_in_ranges_from_the_fermi_level": {"−1.5 to 0 eV": 1.36, "−0.3 to 0 eV": 1.08, "0 to 0.3 eV": 0.69, "0 to 1.5 eV": 0.61}, "shares_at_the_fermi_level_percent": {"V 3d": 46, "W 5d": 21, "Ti 3d": 15, "the rest": 18}, "states_at_the_fermi_level_per_eV_per_atom_of_its_element": {"Ti 3d": 0.73, "V 3d": 0.9, "W 5d": 0.42}}, "structure": {"cell": {"a": 4.387, "c": 10.771}, "sites": [["Ti", "1a", 0, 0, 0], ["Ti", "1a", 0, 0, 0.4971], ["V", "1a", 0, 0, 0.2478], ["V", "1a", 0, 0, 0.7459], ["V", "1b", "1/3", "2/3", 0.4087], ["V", "1b", "1/3", "2/3", 0.6595], ["V", "1c", "2/3", "1/3", 0.0868], ["W", "1b", "1/3", "2/3", 0.1623], ["W", "1b", "1/3", "2/3", 0.9113], ["W", "1c", "2/3", "1/3", 0.3331], ["W", "1c", "2/3", "1/3", 0.5827], ["W", "1c", "2/3", "1/3", 0.8318]], "relaxed_in": "r²SCAN", "starting_structure": "a calculated one from the Alexandria database"}, "ground_state": {"method": "r²SCAN", "program": "our DFT code", "energy_above_hull_meV_per_atom": 29, "magnetic_order": "ferrimagnetic"}, "notes_on_the_results": {"notes": ["Within 1.5 eV of the Fermi level the density of states, per eV and atom and averaged over about 0.1 eV, is highest (1.58) at −0.65 eV. It stays above half of that from −2.28 to +0.03 eV, which reaches beyond those 1.5 eV. Within 1.5 eV of the Fermi level it is lowest (0.31) at +1.00 eV."]}, "run_times": {"this_property": ["Our DFT code, r²SCAN single point with density of states (12 atoms, 324 k-points, 1,734-point k-mesh for the density of states, spin-polarised): 1.7 min on 16 vCPUs (AMD EPYC)."]}}